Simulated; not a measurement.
{"formula": "Ni2PtSn", "space_group": "P4/mmm", "property": "electric field gradients and quadrupole couplings", "method": {"name": "r²SCAN", "program": "our DFT code", "known_error": "These runs use's own PAW data, which differ from the ground state's."}, "notes": ["The gradients are for atoms at rest. Vzz is the tensor's principal value of largest size. A coupling is the size of eQVzz/h, for the isotope's tabulated quadrupole moment Q (Stone, IAEA, INDC(NDS)-0833, 2021).", "Spin–orbit coupling is left out, which can move the gradients at and beside Pt and Sn. In our tests it moved some heavy elements' by next to nothing, and Bi's in Bi₂Se₃ by over half.", "We haven't compared a gradient at Pt with measurement, so the known error doesn't cover it."], "caution": "Some of these results are doubtful; see the notes after them.", "structure": {"cell": {"a": 3.866, "c": 3.712}, "sites": [["Ni", "2e", 0, 0.5, 0.5], ["Pt", "1a", 0, 0, 0], ["Sn", "1c", 0.5, 0.5, 0]], "relaxed_in": "r²SCAN", "starting_structure": "a calculated one from the Open Quantum Materials Database"}, "values": {"sites": {"Ni": {"Vzz_1e21_V_per_m2": -3.18, "asymmetry": 0.04, "isotope": "61Ni", "quadrupole_coupling_size_MHz": 12.5, "highest_NQR_line_MHz": 6.24}, "Pt": {"Vzz_1e21_V_per_m2": -18.9, "asymmetry": 0.0, "Vzz_axis": "along c"}, "Sn": {"Vzz_1e21_V_per_m2": 0.75, "asymmetry": 0.0}}}, "ground_state": {"method": "r²SCAN", "program": "our DFT code", "energy_above_hull_meV_per_atom": 41, "magnetic_order": "none"}, "notes_on_the_results": {"notes": ["By Löwdin's projections in our DFT code, Pt's d orbitals hold 9.08 electrons, and dxy + dx²−y² − (dxz + dyz)/2 − dz² is −0.06, with z along the axis of Vzz. These counts move charge from anions to cations, so they compare only between sites with like neighbours, and to about 0.03 electron. A positive imbalance makes Vzz more positive, but uneven p orbitals, which aren't counted, often outweigh it.", "The gradient at Pt is what is left of large parts that cancel.", "The gradient at Ni is less sure than the known error says. In our repeats of gradients over 0.3 × 10²¹ V/m² that passed our other checks, our DFT code's and VASP's sizes differed by over a quarter at 17 of 48 sites of Ni, against 4% of the sites of most other elements.", "At Ni and Sn, a coarser mesh of k-points may change the gradient by up to a quarter, or by 0.04 × 10²¹ V/m² where it is small."]}, "run_times": {"this_property": ["Our DFT code, r²SCAN single point with electric field gradients (4 atoms, 17,640 k-points): 2.0 min on 4 vCPUs (Intel Xeon).", "Our DFT code, r²SCAN single point with electric field gradients on a coarser k-mesh as a check (4 atoms, 6,750 k-points): 51 s on 4 vCPUs (Intel Xeon).", "Our DFT code, r²SCAN single point (4 atoms, 3,744 k-points): 24 s on 4 vCPUs (AMD EPYC).", "Together these used 13 vCPU-minutes."]}}